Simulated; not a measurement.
{"formula": "TlInGa2Cl8", "space_group": "P-3", "property": "effective masses", "method": {"name": "r²SCAN+rVV10 without spin–orbit coupling or phonons, as the bare bands' conductivity masses, averaged over each edge's carriers at 300 K", "program": "The DFT code and BoltzTraP2 26.3.1", "known_error": "Without spin–orbit coupling, masses in compounds of Tl, Pb, Bi, Po or At can be far off, and in our tests on two lead chalcogenides were about four times the measured ones or more."}, "notes": ["A carrier's mass is the harmonic mean over directions.", "The distance to the next band is the least at one k-point, among the states within 0.1 eV of the edge.", "Spin–orbit coupling on its heavy atoms can change the masses markedly.", "The remaining notes are on the crystal's structure and ground state.", "Without spin–orbit coupling, the gap in r²SCAN+rVV10 of a halide of Tl or Pb is typically about 10% too narrow.", "With spin–orbit coupling a gap in r²SCAN+rVV10 is usually too narrow, so it needn't be nearer the real one than the gap without."], "caution": "Some of these results are doubtful; see the notes after them.", "values": {"electron_mass_mₑ": 1.4, "electron_masses_by_direction_mₑ": {"in the ab plane": 1.7, "along c": 0.97}, "electron_density_of_states_mass_mₑ": 1.6, "effective_density_of_conduction_states_at_300_K_per_cm3": 5e+19, "conduction_bottom_at": "A", "distance_to_the_next_conduction_band_eV": 0.08, "hole_mass_mₑ": 3.0, "hole_masses_by_direction_mₑ": {"in the ab plane": 12, "along c": 1.2}, "hole_density_of_states_mass_mₑ": 5.6, "effective_density_of_valence_states_at_300_K_per_cm3": 3.3e+20, "valence_top_at": "A", "distance_to_the_next_valence_band_eV": 1.2}, "structure": {"cell": {"a": 6.306, "c": 10.409}, "sites": [["Tl", "1a", 0, 0, 0], ["In", "1b", 0, 0, 0.5], ["Ga", "2d", "1/3", "2/3", 0.2106], ["Cl", "2d", "1/3", "2/3", 0.0015], ["Cl", "6g", 0.0041, 0.3394, 0.2774]], "relaxed_in": "r²SCAN+rVV10", "starting_structure": "a calculated one from the Alexandria database"}, "ground_state": {"method": "r²SCAN+rVV10", "program": "dft", "energy_above_hull_meV_per_atom": 28, "magnetic_order": "none"}, "notes_on_the_results": {"notes": ["With spin–orbit coupling the conduction bottom is at M, so the electrons' masses may differ from these."]}, "run_times": {"this_property": ["r²SCAN+rVV10 single point with band energies, 5 runs (12 atoms, 36 k-points): from 8 s (bands at 35 k-points) to 35 s (bands at 320 k-points) on 16 vCPUs (Intel Xeon), summing to 2.1 min.", "BoltzTraP2, band interpolation and Boltzmann transport (12 atoms, 4 bands, 531 irreducible k-points): 5 s on 4 vCPUs (AMD EPYC).", "Together these used 33 vCPU-minutes."]}}